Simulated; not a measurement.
{"formula": "FeSbTe", "space_group": "Pmn2_1", "property": "plasma frequency and Fermi velocity", "method": {"name": "r²SCAN", "program": "The DFT code and BoltzTraP2 26.3.1", "known_error": "In our tests on 28 metals, its plasma frequencies missed the measured ones by 13% in the median and were mostly too high, most of all in the magnets Fe and FeSn, at 1.7 and 2.6 times the measured."}, "notes": ["BoltzTraP2 interpolated the bands from 1190 irreducible k-points. The sums over the Fermi surface are at 300 K, without spin–orbit coupling. The plasma frequency is Drude's, unscreened. All electrons are taken to have one mean free path λ, which isn't calculated. Correlations that make electrons heavier are left out.", "These are the figures of the magnetic order that is given, and can change much with that order.", "The remaining notes are on the crystal's structure and ground state.", "r²SCAN can give a metal moments that are too large, or that the real one lacks, and can choose the wrong order."], "caution": "Some of these results are doubtful; see the notes after them.", "values": {"plasma_frequency_eV": 0.93, "rms_fermi_velocity_1e5_m_per_s": 2.35, "resistivity_times_mean_free_path_1e-16_ohm_m2": 155, "lowest_plasma_frequency_eV": 0.65, "highest_plasma_frequency_eV": 1.12, "resistivity_times_mean_free_path_along_best_axis_1e-16_ohm_m2": 120, "resistivity_times_mean_free_path_along_worst_axis_1e-16_ohm_m2": 209}, "structure": {"cell": {"a": 3.664, "b": 6.412, "c": 5.455}, "sites": [["Fe", "2a", 0, 0.2474, 0], ["Sb", "2a", 0, 0.603, 0.2119], ["Te", "2a", 0, 0.8868, 0.7979]], "relaxed_in": "r²SCAN", "starting_structure": "a calculated one from the Open Quantum Materials Database"}, "ground_state": {"method": "r²SCAN", "program": "dft", "energy_above_hull_meV_per_atom": 78, "magnetic_order": "antiferromagnetic"}, "notes_on_the_results": {"notes": ["The plasma frequency is 1.12 eV along c, 0.96 along a and 0.65 along b, with a root mean square of 0.93. On their own k-mesh, these sums have 0.13 states per eV and atom at the Fermi level.", "The resistivity times λ is 120 × 10⁻¹⁶ Ω m² along c, 161 along a and 209 along b, with a harmonic mean of 155.", "In this method it has few carriers, whose number rests on a slight overlap of the bands, so these figures are only rough.", "The remaining notes are on the crystal's structure and ground state.", "The ground state's bands, in r²SCAN, touch or overlap only slightly, and that functional can close a real gap."]}, "run_times": {"this_property": ["r²SCAN single point with band energies, 6 runs (6 atoms, 672 k-points, spin-polarised): from 31 s (bands at 430 k-points) to 81 s (bands at 595 k-points) on 16 vCPUs, summing to 5.2 min.", "BoltzTraP2, band interpolation and Boltzmann transport, 3 runs (6 atoms, 8 bands): from 8 s (155 irreducible k-points) to 17 s (1,190 irreducible k-points) on 4 vCPUs (AMD EPYC), summing to 34 s.", "Together these used 86 vCPU-minutes."]}}